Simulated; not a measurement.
{"formula": "Sr3Be2O5", "space_group": "P2_1/c", "property": "orbital make-up of the electronic states", "method": {"name": "r²SCAN, with Löwdin's projections of the states", "program": "our DFT code", "known_error": "In our tests on 61 crystals, our DFT code and VASP agreed within 0.05 eV on a centre and 1 point on a share nine times in ten, but another choice of orbitals often changes a share by 10 to 60% of itself, and typically moves a centre by 0.1 eV, or by 0.3 for an early metal's d and 0.7 for a metal's p."}, "notes": ["Our DFT code projects the states on free atoms' orbitals, made orthogonal by Löwdin's method, and our own script averages over energy, so counts and shares are approximate.", "A shell's centre is the mean energy of the middle 80% of its filled states, over all its element's atoms, and its marks are the means around their 10% and 90% points. Its count includes its share of the bonds, so a formally empty shell has one too.", "What a shell has below the lowest energy that is counted, as in the 2s bands of N, O and F, is left out, so its count can be short.", "Energies are from the valence-band top, and states are counted down to −12 eV. A shell may have gaps between its marks, so its centre is a mean and needn't be a level. Weight in a distant band can pull a mark far out, and the centre too.", "The shares of the highest filled and the lowest empty state are means over any states that are degenerate with them. Those within 0.3 eV can differ, since a flatter band nearby can outweigh that state.", "The empty d shell of Sr is projected on for the shares, and not for the counts.", "The d shell of Sr is wide enough to take in part of the neighbours' states, so its weight in the filled states can be too high.", "The remaining notes are on the crystal's structure and ground state.", "The gap in r²SCAN is typically 20 to 30% too narrow, by our tests."], "caution": "Some of these results are doubtful; see the notes after them.", "values": {"filled_shells": {"O 2p": {"electrons_per_atom": 5.2, "centre_eV": -1.3, "lower_mark_eV": -3.1, "upper_mark_eV": -0.3}}, "shares_within_0.3_eV_of_the_valence_band_top_percent": {"O 2p": 92, "Sr 4d": 4, "the rest": 3}, "shares_within_0.3_eV_of_the_conduction_band_bottom_percent": {"Sr 4d": 28, "O 2p": 3, "the rest": 69}, "shares_of_the_highest_filled_state_percent": {"O 2p": 96, "Sr 4d": 1, "the rest": 3}, "shares_of_the_lowest_empty_state_percent": {"Sr 4d": 24, "O 2p": 1, "the rest": 75}}, "structure": {"cell": {"a": 3.715, "b": 9.599, "c": 7.902, "beta": 99.15}, "sites": [["Sr", "2a", 0, 0, 0], ["Sr", "4e", 0.4299, 0.1811, 0.6572], ["Be", "4e", 0.131, 0.6066, 0.1447], ["O", "2c", 0, 0, 0.5], ["O", "4e", 0.0087, 0.7396, 0.6217], ["O", "4e", 0.422, 0.5599, 0.2961]], "relaxed_in": "r²SCAN", "starting_structure": "a calculated one from the Open Quantum Materials Database"}, "ground_state": {"method": "r²SCAN", "program": "our DFT code", "energy_above_hull_meV_per_atom": 3, "magnetic_order": "none"}, "notes_on_the_results": {"notes": ["The rest of the states lies in shells that aren't named, such as most elements' outer s, or in no orbital, as between the atoms. At the conduction-band bottom it is so large that the named shells are a poor description. Most metals' empty p shells aren't projected on, so their neighbours' counts and shares take in part of that weight."]}, "run_times": {"this_property": ["Our DFT code, r²SCAN single point with density of states, 2 runs (20 atoms, 84 k-points, 630-point k-mesh for the density of states): 34 to 36 s each on 16 vCPUs (AMD EPYC).", "Of these, the runs added for the analysis of the shells (methods run: r²SCAN) used 9.1 vCPU-minutes.", "Of these, the runs added for the analysis of the band edges (methods run: r²SCAN) used 9.6 vCPU-minutes.", "A calculation may also rest on runs that weren't added for it."]}}